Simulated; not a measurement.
{"formula": "Pb2B2O5", "space_group": "P1", "property": "point defect", "of": {"defect": "Ge on B's site", "site": ["B", "1a", 0.2023, 0.3453, 0.0069]}, "method": {"name": "r²SCAN supercell at one k-point, searched from several starting structures in PBEsol, relaxed in VASP, given its energies by single points in our DFT code, corrected for its size, and set against HSE06's band edges", "program": "VASP 6.6.1 for the supercells' structures, with our DFT code for their energies, our DFT code for the band edges and the permittivity, and pydefect 0.10.1 for the correction", "known_error": "Twenty donors' levels were 0.15 eV from measured ones on average, but the seven deeper than 0.1 eV were 0.4 off and the worst 1.4; formation energies were 0.5 eV off for Schottky and Frenkel pairs, nearly all in halides, and a like calculation of neutral oxygen vacancies was 0.8 eV off. All those tests but the oxygen vacancies' had VASP's energies for the supercells, and not our DFT code's. The cells weren't relaxed again in our DFT code, which would usually change the energies only slightly."}, "notes": ["Only the nearest neighbours are listed, so longer bonds may be left out. In such a compound of Pb, HSE06's gap may be too wide as well as too narrow, and the levels' depths err with it. The edges' error also passes into the formation energies of charged states, and of those with a shallow or localised carrier.", "The remaining notes are on the crystal's structure and ground state.", "The gap in r²SCAN is typically 20 to 30% too narrow, by our tests.", "With spin–orbit coupling a gap in r²SCAN is usually too narrow, so it needn't be nearer the real one than the gap without."], "values": {"host_band_gap_eV": 3.76, "stable_charges": [1, -1], "transition_levels": [{"charges": "+1/-1", "above_valence_band_eV": 3.08, "below_conduction_band_eV": 0.68}], "formation_energy_with_fermi_level_at_valence_band_top_eV": {"+1": -1.5, "-1": 4.66}, "formation_energy_with_fermi_level_in_mid_gap_eV": 0.38, "growth_for_these_energies": {"favours_the_defect": "most", "chemical_potentials_from_elements_at_0_K_eV": {"Ge": -0.31, "B": -2.65}, "in_equilibrium_with": ["elemental Pb", "solid PbB₄O₇ from the Materials Project", "solid PbGeO₃ from the Materials Project"]}}, "structure": {"cell": {"a": 6.999, "b": 7.243, "c": 7.843, "alpha": 76.39, "beta": 76.63, "gamma": 73.66}, "sites": [["Pb", "1a", 0, 0, 0], ["Pb", "1a", 0.0168, 0.0841, 0.4871], ["Pb", "1a", 0.1926, 0.5564, 0.328], ["Pb", "1a", 0.566, 0.9541, 0.8559], ["Pb", "1a", 0.6642, 0.4707, 0.6621], ["Pb", "1a", 0.7514, 0.4872, 0.1711], ["B", "1a", 0.0431, 0.6396, 0.7983], ["B", "1a", 0.1895, 0.3099, 0.6991], ["B", "1a", 0.2023, 0.3453, 0.0069], ["B", "1a", 0.4906, 0.8596, 0.3942], ["B", "1a", 0.5234, 0.1634, 0.1583], ["B", "1a", 0.53, 0.1572, 0.4825], ["O", "1a", 0.0334, 0.2586, 0.0983], ["O", "1a", 0.0455, 0.1889, 0.7305], ["O", "1a", 0.0782, 0.5215, 0.6735], ["O", "1a", 0.117, 0.562, 0.9557], ["O", "1a", 0.305, 0.266, 0.8427], ["O", "1a", 0.3255, 0.2877, 0.5236], ["O", "1a", 0.3445, 0.3235, 0.1262], ["O", "1a", 0.4699, 0.9702, 0.2272], ["O", "1a", 0.4866, 0.6675, 0.4335], ["O", "1a", 0.5153, 0.9504, 0.5223], ["O", "1a", 0.614, 0.2102, 0.2933], ["O", "1a", 0.6627, 0.1712, 0.5965], ["O", "1a", 0.6709, 0.1463, 0.9938], ["O", "1a", 0.9023, 0.4318, 0.407], ["O", "1a", 0.9314, 0.8271, 0.7695]], "relaxed_in": "r²SCAN", "starting_structure": "a calculated one from the Materials Project"}, "ground_state": {"method": "r²SCAN", "program": "our DFT code", "energy_above_hull_meV_per_atom": 0, "magnetic_order": "none"}, "notes_on_the_results": {"notes": ["Charges from +1 to −1 were calculated, in a supercell of 108 atoms whose images lie 11.7 Å apart. There, at one mean-value k-point, away from Γ, VASP relaxed 14 defect structures with PBEsol, and then, with r²SCAN, the best at each charge that the defect held. A relaxation stops, often at its first step in the second functional, once it is predicted to gain under 4 meV more in the first or 8 meV in the second, and that gain is counted. One that runs out of steps may have up to 50 meV left. The size correction (after Kumagai and Oba) uses a static permittivity of 10.8 to 16.0 by axis. Of three sites it is on the one that is lowest at a charge of +1, by 0.32 and 1.25 eV in PBEsol. Its other charges were started only there, and on another site its levels may differ. Of the six sites that B has, only three were calculated.", "Aligned by the mean electrostatic potential, HSE06's valence-band top lies 0.48 eV below r²SCAN's, and its conduction-band bottom 0.19 eV above r²SCAN's, whose gap is 3.09 eV with the supercell's settings. These values leave out spin–orbit coupling, which narrows the ground state's gap by 0.14 eV. Unless it is said below, a deep level stays put while those edges move, so its depth changes by that edge's shift.", "The formation energies and levels are from single points in our DFT code with r²SCAN, at the same k-point, on the structures that VASP relaxed: the perfect cell's and the defect's at charges of +1, 0 and −1, and also as the trapped electron distorts it. The elements' energies are our DFT code's too, as the chemical potentials are. The structures, the spins, the orbitals that decide which states count and the relaxation that follows a capture are VASP's. So are r²SCAN's own gap and band edges above.", "The level (+1/−1) takes more than one electron at once (negative U), and there the charge 0 lies 0.19 eV higher with its electron self-trapped (and its self-interaction taken out).", "At a charge of +1, it has 4 O at 1.74 to 1.78 Å, where B had 4 O at 1.46 to 1.51 Å. At a charge of −1, it has 3 O at 1.84 to 1.88 Å, where B had 4 O at 1.46 to 1.51 Å (of which 1 O is now 2.76 Å away), and lies 0.5 Å off the site, and one O atom has moved 2.0 Å away from the defect's site.", "The following capture's numbers are only for information, and aren't settled, since one of its two states is never stable. At a charge of 0 the defect can capture a hole from the valence-band top, which frees 3.27 eV. The atoms then move, by 5.0 amu^½ Å in mass-weighted distance, and give 0.70 eV to phonons, so the emission peaks at 2.57 eV. Of that relaxation, 0.24 eV is the correction for the cell's size, mostly for the ions' polarisation beyond it. The motion and its forces are only those within the cell. By the forces that set off that motion, the phonons' mean energy is 42 meV, and so the Huang–Rhys factor is 17. That makes the band 0.40 eV wide at half its height in the cold, and 0.49 eV at 300 K. The two states' parabolas cross 2.4 eV up, which is the classical barrier to capture without light. Any error in HSE06's gap passes into these energies. This capture is at the level (+1/0), 3.27 eV above the valence-band top and 0.50 eV below the conduction-band bottom. That isn't among the levels above, since the state at a charge of 0 misses being stable by 0.19 eV where it comes nearest. In that state the electron traps itself. 33% of its orbital is on one Pb, with 17% in all on two more Pb nearby. The first Pb's 4 bonds to O, of 2.24 to 2.47 Å, lengthen by between 0.02 and 0.26 Å. The Pb moves 0.23 Å relative to those neighbours.", "At a charge of −1 each of the search's usual starting structures that settled in PBEsol left the extra electrons in its conduction band, which lies too low, or just below it, in an orbital that reaches far from the defect. In the perfect supercell, the best of nine other k-points puts the lowest empty level 0.21 eV higher than the usual one does. So four distorted starting structures were relaxed again at that k-point, whose total energies can't be set against the usual one's. The lowest structure that kept those electrons localised was relaxed in r²SCAN at the usual k-point, and kept them there too. Their orbital's largest share, 33%, is on the added Ge.", "With the Fermi level at the valence-band top, the formation energy is 1.77 eV at a charge of 0. By these runs that charge is never stable.", "O₂ is taken as no richer than at 1000 K and 1 bar, and all else is at 0 K. With the Fermi level less than 1.50 eV above the valence-band top its energy is below zero, so it would form until it had pushed the Fermi level back. The supercell's shape and volume were held, and the strain around this Ge reaches its images, so the formation energies may be too high or too low."]}, "run_times": {"this_property": ["Our DFT code, r²SCAN single point (27 atoms, 36 k-points): 12 s on 16 vCPUs (AMD EPYC).", "Our DFT code, HSE06 single point with band energies (27 atoms, 18 k-points, bands at 4 k-points): 3.3 min on 16 vCPUs (AMD EPYC).", "Our DFT code, r²SCAN single point with band energies (27 atoms, 60 k-points, bands at 4 k-points): 17 s on 16 vCPUs (AMD EPYC).", "Our DFT code, r²SCAN DFPT Γ-point phonons, permittivity and Born charges with their ground state (27 atoms, 36 k-points, further k-points of its own for the field's response): 1.8 min on 16 vCPUs (AMD EPYC).", "pydefect, finite-size charge corrections, 23 runs: 2 to 6 s each on 4 vCPUs, summing to 72 s.", "Our DFT code, r²SCAN single point, 5 runs (108 atoms, 1 k-point): from 50 s to 2.5 min (both of those: charged cell) on 4 vCPUs (Intel Xeon), summing to 7.0 min.", "Our DFT code, r²SCAN single point with band energies (27 atoms, 60 k-points, bands at 14 k-points): 83 s on 4 vCPUs (Intel Xeon).", "Its runs, timed or not, include those on the perfect crystal, and any on an element, but not those behind its hull of competing phases."]}}